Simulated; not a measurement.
{"title": "P in place of Si, by its depth in Cl-covered Si(001)-2×1", "sort": "surface segregation", "process": "epitaxy on Si from the vapour, or its doping, pretreatment or contamination", "equation": "P (deep) + Si (shallow) → P (shallow) + Si (deep)", "surface": "Cl-covered Si(001)-2×1: rows of dimers, eight to a cell. Each dangling bond bears Cl.", "series": [{"series": "surface segregation, as the dopant changes (crystal: Si; face: (001)-2×1; cover: Cl)", "what_changes": "the dopant", "here": "P"}, {"series": "surface segregation, as the cover changes (dopant: P; crystal: Si; face: (001)-2×1)", "what_changes": "the cover", "here": "Cl"}, {"series": "surface segregation, as the crystal changes (dopant: P; face: (001)-2×1; cover: Cl)", "what_changes": "the crystal", "here": "Si"}, {"series": "surface segregation, as the face changes (dopant: P; crystal: Si; cover: Cl)", "what_changes": "the face", "here": "(001)-2×1"}], "method": {"slab": "The slab has 14 atomic layers, and was built at the bulk's r²SCAN+rVV10 lattice constants. Its lowest two layers are held, as is the underside's ending of H. The top's reconstruction and cover were chosen, and weren't tested against others. The dopant was relaxed from the lattice's sites. No other form, such as an interstitial, was searched for. For this record DFT relaxed all but the 64 held atoms of the slab's 272 (Si₂₂₃PH₃₂Cl₁₆), in a periodic cell of 15.37 by 15.37 Å at 90° (2.36 nm²) that is 32.5 Å high.", "dft": "Plane-wave PAW DFT in our DFT code, with a cutoff of 510 eV (around which the plane waves fade out), the single k-point (0.25, 0.25), Gaussian smearing of 0.02 eV and a dipole correction. Each gas is one molecule in a box, at the same cutoff. Structures were converged on r²SCAN+rVV10's own forces, to 0.03 eV/Å unless a doubt says otherwise, by our optimiser, in which a learned potential only chooses the next point. Each energy is then a single point with a search for lower electronic states, magnetic ones included. The values in HSE06-D3(BJ), rev-vdW-DF2, RPBE and ωB97M-V are such single points on r²SCAN+rVV10's structures, and not those methods' own minima or saddles. RPBE has no dispersion term, so can put a state that dispersion binds, as it does a large adsorbed molecule, far too high.", "search": "Each slab was relaxed by DFT from the built lattice, with no search for rebuilt forms, so a lower form may exist."}, "known_errors": ["This sort of step missed our check against measurements. Against 6 measured segregation enthalpies on Si(001) and Ge(001), r²SCAN+rVV10 was off by 0.29 eV on average (53% of their mean size), and too low in 4. On the same structures the error was 0.30 eV (53%) in HSE06-D3(BJ), 0.26 eV (47%) in rev-vdW-DF2, 0.28 eV (51%) in RPBE. Of 9 differences over 0.3 eV between those cases, r²SCAN+rVV10 had the right sign in 8, and was off by 0.39 eV (72%) on average. The references are all one laboratory's, from growth that may not have reached equilibrium, and no compound was checked.", "On our structures, mostly of non-metals, VASP's single points repeated 133 of r²SCAN+rVV10's barriers to 0.008 eV on average (1% of their mean size), and 159 reaction energies to 0.012 eV (1%). A finer k-mesh moved such values by under 0.01 eV on average (under 1%), and by 0.17 eV at most.", "Segregation energies can depend more on the k-mesh than that average, where the dopant gives a carrier. A dopant can also give its carrier to the surface's own states, and its energy then needn't have levelled off by the deep reference's layer.", "Energies are electronic ones, extrapolated to no smearing, with no zero-point, thermal or entropy terms and no spin–orbit coupling. They hold for this slab and coverage, and the slab's size wasn't varied for this case."], "values": [{"quantity": "segregation energy to the top atomic layer", "definition": "The neutral slab's energy with the P atom there, less that with it in the ninth atomic layer, so it's negative where the shallower site is favoured. There is one P atom to 236 Å² of the face, so neither state is the dilute bulk's. In a covered site the P atom starts bonded to that site's Cl.", "eV": {"r²SCAN+rVV10": 0.79, "HSE06-D3(BJ)": 0.67, "rev-vdW-DF2": 0.8, "RPBE": 0.85}, "agreement": "The slab's 3 methods with dispersion agree on the sign, and span 0.13 eV, or 16% of r²SCAN+rVV10's value. RPBE, without dispersion, has the same sign as r²SCAN+rVV10."}, {"quantity": "segregation energy to the second atomic layer", "definition": "As for the value before, at this site.", "eV": {"r²SCAN+rVV10": -0.11, "HSE06-D3(BJ)": -0.18, "rev-vdW-DF2": -0.06, "RPBE": -0.01}, "agreement": "The slab's 3 methods with dispersion agree on the sign, and span 0.12 eV, or 109% of r²SCAN+rVV10's value."}, {"quantity": "segregation energy to the third atomic layer (between the dimer rows)", "definition": "As for the value before, at this site.", "eV": {"r²SCAN+rVV10": 0.21, "HSE06-D3(BJ)": 0.22, "rev-vdW-DF2": 0.2, "RPBE": 0.2}, "agreement": "The slab's 3 methods with dispersion agree on the sign, and span 0.02 eV, or 10% of r²SCAN+rVV10's value. RPBE, without dispersion, has the same sign as r²SCAN+rVV10."}, {"quantity": "segregation energy to the third atomic layer (under a dimer row)", "definition": "As for the value before, at this site.", "eV": {"r²SCAN+rVV10": -0.16, "HSE06-D3(BJ)": -0.27, "rev-vdW-DF2": -0.11, "RPBE": -0.04}, "agreement": "The slab's 3 methods with dispersion agree on the sign, and span 0.16 eV, or 100% of r²SCAN+rVV10's value. RPBE, without dispersion, has the same sign as r²SCAN+rVV10."}, {"quantity": "segregation energy to the fourth atomic layer (between the dimer rows)", "definition": "As for the value before, at this site.", "eV": {"r²SCAN+rVV10": 0.13, "HSE06-D3(BJ)": 0.14, "rev-vdW-DF2": 0.11, "RPBE": 0.11}, "agreement": "The slab's 3 methods with dispersion agree on the sign, and span 0.03 eV, or 23% of r²SCAN+rVV10's value. RPBE, without dispersion, has the same sign as r²SCAN+rVV10."}, {"quantity": "segregation energy to the fourth atomic layer (under a dimer row)", "definition": "As for the value before, at this site.", "eV": {"r²SCAN+rVV10": -0.11, "HSE06-D3(BJ)": -0.13, "rev-vdW-DF2": -0.1, "RPBE": -0.09}, "agreement": "The slab's 3 methods with dispersion agree on the sign, and span 0.03 eV, or 27% of r²SCAN+rVV10's value. RPBE, without dispersion, has the same sign as r²SCAN+rVV10."}, {"quantity": "segregation energy to the sixth atomic layer", "definition": "As for the value before, at this site.", "eV": {"r²SCAN+rVV10": 0.0, "HSE06-D3(BJ)": 0.01, "rev-vdW-DF2": 0.0, "RPBE": 0.0}, "agreement": "The slab's 3 methods with dispersion span 0.01 eV."}, {"quantity": "segregation energy to the top atomic layer, with that site's Cl gone to the gas as ½ Cl₂", "definition": "The energy of the slab with a bare P atom in its top layer and of half a Cl₂ molecule, less that of the wholly covered slab with the P atom in the ninth atomic layer.", "eV": {"r²SCAN+rVV10": 1.07, "HSE06-D3(BJ)": 0.97, "rev-vdW-DF2": 1.01, "RPBE": 0.64}, "agreement": "The slab's 3 methods with dispersion agree on the sign, and span 0.10 eV, or 9% of r²SCAN+rVV10's value. RPBE, without dispersion, has the same sign as r²SCAN+rVV10."}], "notes": ["HSE06-D3(BJ)'s values are less sure, since the program warned of the state “P in the top atomic layer”, the state “P in the second atomic layer”, the state “P in the third atomic layer (between the dimer rows)”, the state “P in the third atomic layer (under a dimer row)”, the state “P in the fourth atomic layer (between the dimer rows)”, the state “P in the fourth atomic layer (under a dimer row)”, the state “P in the sixth atomic layer” and the state “P in the ninth atomic layer” (gap may close)."], "states": {"about": "All of these are r²SCAN+rVV10's, unless a key names another method. An atom's number is its place in the cell, and a bonded neighbour is any atom within about 1.3 times the sum of the covalent radii, which at a saddle can be a mere contact. Bader's charges are left out where their basins were doubtful, and on a slab with covalent bonds between like atoms, where their signs can mislead. Löwdin's are on another scale, and are too positive by the electrons that their orbitals miss, as their mean shows. Atoms' moments are Hirshfeld's. A slab's gap and edges are those of the whole thin slab at its k-points, surface states and underside included, so they aren't the material's own. Those points omit Γ, so they can overstate even the slab's gap, and serve only to compare states. Where a molecule has no bound empty level, its LUMO is a state of its box. The dipole is the whole cell's, and is positive where its positive end is on top.", "each": [{"state": "P in the top atomic layer", "formula": "Si₂₂₃PH₃₂Cl₁₆", "forms_relaxed_by_dft": 1, "bonded_neighbours_Å": {"P11": "Cl271 2.07, Si23 2.28, Si27 2.29, Si12 2.34"}, "loewdin_charges_e": {"P11": 0.33, "mean of all atoms": 0.04}, "moments_muB": {"cell": 1.0, "P11": 0.13}, "gap_eV": {"r²SCAN+rVV10": 0.11, "HSE06-D3(BJ)": 0.25}, "band_edges_from_the_vacuum_eV": {"r²SCAN+rVV10": {"highest_filled": -4.81, "lowest_empty": -4.7}, "HSE06-D3(BJ)": {"highest_filled": -4.85, "lowest_empty": -4.61}}, "dipole_e_Å": -1.07, "positions_Å": "P11 8.43 7.69 24.20; Si12 10.76 7.69 24.38; Si23 7.81 5.73 23.21; Si27 7.81 9.65 23.20; Cl271 7.56 7.69 26.08"}, {"state": "P in the second atomic layer", "formula": "Si₂₂₃PH₃₂Cl₁₆", "forms_relaxed_by_dft": 1, "bonded_neighbours_Å": {"P23": "Si39 2.31, Si11 2.33, Si7 2.34, Si38 2.36"}, "loewdin_charges_e": {"P23": -0.02, "mean of all atoms": 0.04}, "moments_muB": {"cell": 0.88}, "gap_eV": {"r²SCAN+rVV10": 0.04, "HSE06-D3(BJ)": 0.12}, "band_edges_from_the_vacuum_eV": {"HSE06-D3(BJ)": {"highest_filled": -4.71, "lowest_empty": -4.6}}, "dipole_e_Å": -0.98, "positions_Å": "Si7 8.41 3.83 24.38; Si11 8.40 7.69 24.38; P23 7.83 5.76 23.19; Si38 5.78 5.77 22.01; Si39 9.63 5.76 21.76"}, {"state": "P in the third atomic layer (between the dimer rows)", "formula": "Si₂₂₃PH₃₂Cl₁₆", "forms_relaxed_by_dft": 1, "bonded_neighbours_Å": {"P38": "Si22 2.36, Si23 2.37, Si54 2.37, Si58 2.37"}, "loewdin_charges_e": {"P38": 0.01, "mean of all atoms": 0.04}, "moments_muB": {"cell": 0.77}, "gap_eV": {"r²SCAN+rVV10": 0.03, "HSE06-D3(BJ)": 0.11}, "band_edges_from_the_vacuum_eV": {"HSE06-D3(BJ)": {"highest_filled": -4.68, "lowest_empty": -4.57}}, "dipole_e_Å": -0.93, "positions_Å": "Si22 3.75 5.77 23.25; Si23 7.78 5.76 23.25; P38 5.77 5.77 22.01; Si54 5.77 3.83 20.63; Si58 5.76 7.70 20.63"}, {"state": "P in the third atomic layer (under a dimer row)", "formula": "Si₂₂₃PH₃₂Cl₁₆", "forms_relaxed_by_dft": 1, "bonded_neighbours_Å": {"P39": "Si55 2.32, Si59 2.32, Si24 2.32, Si23 2.32"}, "loewdin_charges_e": {"P39": 0.01, "mean of all atoms": 0.04}, "moments_muB": {"cell": 0.98}, "gap_eV": {"r²SCAN+rVV10": 0.06, "HSE06-D3(BJ)": 0.17}, "band_edges_from_the_vacuum_eV": {"HSE06-D3(BJ)": {"highest_filled": -4.82, "lowest_empty": -4.65}}, "dipole_e_Å": -1.09, "positions_Å": "Si23 7.82 5.77 23.22; Si24 11.40 5.76 23.22; P39 9.61 5.77 21.74; Si55 9.61 3.83 20.46; Si59 9.61 7.70 20.46"}, {"state": "P in the fourth atomic layer (between the dimer rows)", "formula": "Si₂₂₃PH₃₂Cl₁₆", "forms_relaxed_by_dft": 1, "bonded_neighbours_Å": {"P58": "Si74 2.37, Si75 2.37, Si42 2.37, Si38 2.37"}, "loewdin_charges_e": {"P58": 0.01, "mean of all atoms": 0.04}, "gap_eV": {"r²SCAN+rVV10": 0.0, "HSE06-D3(BJ)": 0.09}, "dipole_e_Å": -0.93, "positions_Å": "Si38 5.77 5.77 22.03; Si42 5.76 9.60 22.03; P58 5.77 7.69 20.63; Si74 3.89 7.69 19.19; Si75 7.64 7.68 19.19"}, {"state": "P in the fourth atomic layer (under a dimer row)", "formula": "Si₂₂₃PH₃₂Cl₁₆", "forms_relaxed_by_dft": 1, "bonded_neighbours_Å": {"P59": "Si43 2.32, Si39 2.32, Si76 2.33, Si75 2.33"}, "loewdin_charges_e": {"P59": 0.03, "mean of all atoms": 0.04}, "gap_eV": {"r²SCAN+rVV10": 0.0, "HSE06-D3(BJ)": 0.09}, "dipole_e_Å": -0.96, "positions_Å": "Si39 9.61 5.78 21.77; Si43 9.61 9.60 21.77; P59 9.61 7.69 20.45; Si75 7.65 7.69 19.20; Si76 11.57 7.69 19.20"}, {"state": "P in the sixth atomic layer", "formula": "Si₂₂₃PH₃₂Cl₁₆", "forms_relaxed_by_dft": 1, "bonded_neighbours_Å": {"P87": "Si102 2.33, Si75 2.34, Si71 2.34, Si103 2.36"}, "loewdin_charges_e": {"P87": 0.03, "mean of all atoms": 0.04}, "gap_eV": {"r²SCAN+rVV10": 0.0, "HSE06-D3(BJ)": 0.08}, "dipole_e_Å": -1.07, "positions_Å": "Si71 7.65 3.85 19.19; Si75 7.64 7.68 19.19; P87 7.66 5.77 17.84; Si102 5.77 5.77 16.46; Si103 9.60 5.76 16.51"}, {"state": "P in the ninth atomic layer", "formula": "Si₂₂₃PH₃₂Cl₁₆", "forms_relaxed_by_dft": 1, "bonded_neighbours_Å": {"P139": "Si122 2.34, Si155 2.34, Si151 2.34, Si123 2.35"}, "loewdin_charges_e": {"P139": 0.03, "mean of all atoms": 0.04}, "gap_eV": {"r²SCAN+rVV10": 0.0, "HSE06-D3(BJ)": 0.08}, "dipole_e_Å": -1.29, "positions_Å": "Si122 5.77 7.69 15.09; Si123 9.60 7.68 15.13; P139 7.70 7.69 13.75; Si151 7.70 5.77 12.41; Si155 7.69 9.60 12.41"}, {"state": "P in the top atomic layer, without that site's Cl", "formula": "Si₂₂₃PH₃₂Cl₁₅", "forms_relaxed_by_dft": 1, "bonded_neighbours_Å": {"P11": "Si23 2.30, Si27 2.30, Si12 2.34"}, "loewdin_charges_e": {"P11": -0.15, "mean of all atoms": 0.04}, "gap_eV": {"r²SCAN+rVV10": 1.31, "HSE06-D3(BJ)": 1.73}, "band_edges_from_the_vacuum_eV": {"r²SCAN+rVV10": {"highest_filled": -6.07, "lowest_empty": -4.76}, "HSE06-D3(BJ)": {"highest_filled": -6.38, "lowest_empty": -4.65}}, "dipole_e_Å": -1.18, "positions_Å": "P11 8.32 7.69 24.57; Si12 10.65 7.69 24.43; Si23 7.84 5.86 23.26; Si27 7.84 9.52 23.26"}, {"state": "Cl₂ in the gas", "formula": "Cl₂", "bonded_neighbours_Å": {"Cl1": "Cl2 1.99"}, "loewdin_charges_e": {"Cl1": 0.05, "mean of all atoms": 0.05}, "homo_lumo_gap_eV": {"r²SCAN+rVV10": 3.47, "HSE06-D3(BJ)": 4.75}}]}, "run_times": ["a run of our DFT code that needed more memory, 8 runs (272 atoms): 367 to 755 s each on 16 vCPUs (AMD EPYC).", "r²SCAN+rVV10 relaxation in our DFT code, with the learned potential PET-MAD choosing the steps, 8 runs (272 atoms): 408 to 665 s each on 32 vCPUs (AMD EPYC, Intel Xeon).", "r²SCAN+rVV10 single point in our DFT code, with a search for lower electronic states, 9 runs (271 to 272 atoms): 320 to 1,381 s each on 16 vCPUs (AMD EPYC, Intel Xeon).", "rev-vdW-DF2 single point in our DFT code, with a search for lower electronic states, 9 runs (271 to 272 atoms): 185 to 594 s each on 16 vCPUs (AMD EPYC).", "RPBE single point in our DFT code, with a search for lower electronic states, 9 runs (271 to 272 atoms): 175 to 408 s each on 16 vCPUs (AMD EPYC).", "HSE06-D3(BJ) single point in our DFT code, with a search for lower electronic states, 9 runs (271 to 272 atoms): 36 to 43 s each on one H200.", "r²SCAN+rVV10 relaxation in our DFT code, with the learned potential PET-MAD choosing the steps (271 atoms): 166 s on 16 vCPUs (AMD EPYC).", "ωB97M-V single point in our DFT code, with a search for lower electronic states (271 atoms): 141 s on one H200.", "r²SCAN+rVV10 relaxation of a molecule in our DFT code, with the learned potential PET-MAD choosing the steps (2 atoms): 25 s on 8 vCPUs (AMD EPYC).", "r²SCAN+rVV10 single point of a molecule in our DFT code, with a search for lower electronic states (2 atoms): 19 s on 8 vCPUs (AMD EPYC).", "rev-vdW-DF2 single point of a molecule in our DFT code, with a search for lower electronic states (2 atoms): 15 s on 8 vCPUs (Intel Xeon).", "RPBE single point of a molecule in our DFT code, with a search for lower electronic states (2 atoms): 8 s on 8 vCPUs (Intel Xeon).", "HSE06-D3(BJ) single point of a molecule in our DFT code, with a search for lower electronic states (2 atoms): 13 s on 8 vCPUs (Intel Xeon).", "ωB97M-V single point of a molecule in our DFT code, with a search for lower electronic states (2 atoms): 32 s on 8 vCPUs (Intel Xeon)."]}